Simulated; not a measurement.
{"formula": "Na2NiInO4", "space_group": "P2/m", "property": "electric field gradients and quadrupole couplings", "method": {"name": "r²SCAN+U (U = 2.4 eV on Ni)", "program": "our DFT code", "known_error": "In our tests on 74 crystals, none a known magnet or with a U, 83 quadrupole couplings lay typically 10% from the measured ones, but small ones can be far off, and in four salts with nearly degenerate d orbitals Fe's Mössbauer splittings were mostly 1.6 to 3 times too large."}, "notes": ["The gradients are for atoms at rest. Vzz is the tensor's principal value of largest size. A coupling is the size of eQVzz/h, for the isotope's tabulated quadrupole moment Q (Stone, IAEA, INDC(NDS)-0833, 2021). A site's number counts its element's sites in the structure's order.", "Spin–orbit coupling is left out, which can move the gradients at and beside In. In our tests it moved some heavy elements' by next to nothing, and Bi's in Bi₂Se₃ by over half.", "The gradient at Ni is less sure than the known error says. In our repeats of gradients over 0.3 × 10²¹ V/m² that passed our other checks, our DFT code's and VASP's sizes differed by over a quarter at 17 of 48 sites of Ni and 12 of 44 of Ir, against 4% of all others.", "The gradients are those of the magnetic state, whose order, uneven filling of the orbitals or slight distortion can give a site a gradient or an asymmetry that the structure's symmetry forbids. Where it makes a site's atoms differ, the largest is given. An NQR line leaves out the hyperfine field of that order, which would split it.", "The remaining notes are on the crystal's structure and ground state.", "r²SCAN+U can choose the wrong magnetic order, or give one to a crystal that really has none."], "caution": "Some of these results are doubtful; see the notes after them.", "values": {"sites": {"Na1": {"Vzz_1e21_V_per_m2": -1.44, "asymmetry": 0.42, "isotope": "23Na", "quadrupole_coupling_size_MHz": 3.62, "highest_NQR_line_MHz": 1.86}, "Na2": {"Vzz_1e21_V_per_m2": 0.92, "asymmetry": 0.94, "isotope": "23Na", "quadrupole_coupling_size_MHz": 2.31, "highest_NQR_line_MHz": 1.31}, "Ni": {"Vzz_1e21_V_per_m2": 3.89, "asymmetry": 0.42, "isotope": "61Ni", "quadrupole_coupling_size_MHz": 15.2, "highest_NQR_line_MHz": 7.84}, "In": {"Vzz_1e21_V_per_m2": -8.85, "asymmetry": 0.58, "Vzz_axis": "at 18° to its shortest bond (to O)", "isotope": "115In", "quadrupole_coupling_size_MHz": 165, "highest_NQR_line_MHz": 26.8}, "O1": {"Vzz_1e21_V_per_m2": -4.0, "asymmetry": 0.76, "isotope": "17O", "quadrupole_coupling_size_MHz": 2.48, "highest_NQR_line_MHz": 0.682}, "O2": {"Vzz_1e21_V_per_m2": 7.84, "asymmetry": 0.18, "isotope": "17O", "quadrupole_coupling_size_MHz": 4.85, "highest_NQR_line_MHz": 1.45}}}, "structure": {"cell": {"a": 5.297, "b": 3.156, "c": 5.609, "beta": 107.86}, "sites": [["Na", "1a", 0, 0, 0], ["Na", "1e", 0.5, 0.5, 0], ["Ni", "1f", 0, 0.5, 0.5], ["In", "1g", 0.5, 0, 0.5], ["O", "2m", 0.2251, 0, 0.7084], ["O", "2n", 0.235, 0.5, 0.2966]], "relaxed_in": "r²SCAN+U (U = 2.4 eV on Ni)", "starting_structure": "a calculated one from the Alexandria database"}, "ground_state": {"method": "r²SCAN+U", "program": "our DFT code", "energy_above_hull_meV_per_atom": 65, "magnetic_order": "ferromagnetic", "kind_of_order_is_decided_in_this_method": false}, "notes_on_the_results": {"notes": ["By Löwdin's projections, In's p orbital along the axis of Vzz holds 0.45 electrons, and the two across it 0.42 each on average. These counts move charge from anions to cations, so they compare only between sites with like neighbours, and to about 0.03 electron. In our tests an imbalance of under 0.2 electron followed the gradient poorly.", "At Na1, Na2, Ni, O1 and O2, a coarser mesh of k-points may change the gradient by up to a quarter, or by 0.04 × 10²¹ V/m² where it is small.", "Where the asymmetry is near 1, Vzz's sign and axis say little.", "The remaining notes are on the crystal's structure and ground state.", "The magnetic order is undecided, since the lowest states are too close to rank with confidence.", "The electrons with a U may settle in several states, and this is the lowest that a search found in this cell.", "The crystal comes out as a metal with its U, which suits insulators: a U favours moments, and an order of charges or orbitals that would open a gap can be missed."]}, "run_times": {"this_property": ["Our DFT code, r²SCAN+U single point with electric field gradients, 2 runs (8 atoms, spin-polarised): 2.1 min (2,112 k-points) and 3.4 min (4,368 k-points) on 16 vCPUs (Intel Xeon).", "Our DFT code, r²SCAN+U single point (8 atoms, 1,024 k-points, spin-polarised): 55 s on 16 vCPUs (Intel Xeon).", "Together these used 1.7 vCPU-hours."]}}